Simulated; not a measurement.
{"conductor": "NiAl (CsCl type)", "boundary": "Σ59 (7-13)[11-2] symmetric tilt boundary", "disorientation_deg": 46.0, "series": ["The resistance of grain boundaries in NiAl (CsCl type): symmetric tilt about [11-2]", "The resistance of the Σ59 (7-13)[11-2] symmetric tilt boundary in cubic conductors"], "method": "Landauer transmission at zero bias between two semi-infinite perfect crystals, from plane-wave PAW DFT in our DFT code, in r²SCAN, PBEsol and LAK (the meta-GGA of Lebeda, Aschebrock and Kümmel), all on one structure. The junction's potential comes from a slab of 258 atoms, with about 15 Å or more of each crystal, k-points that span 38 Å or more, a Gaussian smearing of 0.1 eV and no search for lower electronic states. The program then solved that slab again with Fermi–Dirac occupations at 300 K, on k-points that it chose for an error of 1% in the resistance (224 inequivalent ones in r²SCAN, where the table of runs counts the first run's). Each crystal's potential comes from a bulk run of its own. The plane waves fade out smoothly around 480 eV in r²SCAN, 360 eV in PBEsol and 570 eV in LAK. The conductance per area, G, is averaged over the electrons' energies at 300 K, with the atoms at rest, and is summed over 393 inequivalent k-points in r²SCAN, which the program refined. With G₁ and G₂ the perfect crystals' ballistic conductances, the specific resistance is 1/G − (1/G₁ + 1/G₂)/2, a formula that takes the arriving electrons' directions to be randomised. 1 fΩ m² is 10⁻¹⁵ Ω m².", "structure_found_by": "The clean boundary is flat, ordered and at 0 K. 1,698 trials on interatomic potentials, ranked by the learned potential PET-MAD, proposed its forms, at the crystal's own composition. r²SCAN relaxed the best in a periodic bicrystal, whose boundaries are about 13 Å apart, and this is the lowest that ended soundly, or the simplest that ties with it. It was then set between two perfect crystals at r²SCAN's lattice, which were held at the offset of that bicrystal's grains, and r²SCAN relaxed the 19 Å between them again, in a slab with about 7 Å or more of each.", "tests": "On 15 ordered grain boundaries in 11 conductors, 25 Å of each crystal in the slab changed the resistance by at most 0.5%. Relaxing a region about 10 Å thicker around each of those boundaries changed its resistance by at most 2%. As a second code, SIESTA with TBtrans repeated 200 of our smaller ordered boundaries in PBEsol, on the same structures and by the same formula. Of those, 95 had a guest, and 183 were drawn at random. It gave no result on 2 more. Our DFT code's whole resistance differed from SIESTA's by a median 1.3%, and by at most 20%.", "lab_check": "We found no usable measurement of the resistance of a boundary or fault in such a compound. On elemental metals' clean boundaries this method missed its lab check, as in earlier studies, since real polycrystals resisted up to several times as much.", "results": {"r²SCAN": {"specific_resistance_fOhm_m2": 0.701, "conductance_per_fOhm_m2": 0.5925, "perfect_crystal's_ballistic_conductance_per_fOhm_m2": 1.01, "percent_of_channels_reflected": 41.5, "program's_estimate_of_the_k_sum's_error_in_the_conductance_percent": 0.7}, "PBEsol": {"specific_resistance_fOhm_m2": 0.677, "conductance_per_fOhm_m2": 0.6025, "perfect_crystal's_ballistic_conductance_per_fOhm_m2": 1.02, "percent_of_channels_reflected": 40.8, "program's_estimate_of_the_k_sum's_error_in_the_conductance_percent": 0.7}, "LAK": {"specific_resistance_fOhm_m2": 0.737, "conductance_per_fOhm_m2": 0.5793, "perfect_crystal's_ballistic_conductance_per_fOhm_m2": 1.01, "percent_of_channels_reflected": 42.7, "program's_estimate_of_the_k_sum's_error_in_the_conductance_percent": 0.7}}, "range_across_methods_as_percent_of_their_mean": 8.5, "resistivity_that_one_such_boundary_across_a_line_every_10_nm_would_add_uOhm_cm": {"r²SCAN": 7.01, "PBEsol": 6.77, "LAK": 7.37}, "copper_calculated_likewise": {"boundary": "Σ5 (210)[001] symmetric tilt boundary", "specific_resistance_fOhm_m2": {"r²SCAN": 0.142, "PBEsol": 0.14, "LAK": 0.146}, "this_boundary's_over_that": {"r²SCAN": 4.9, "PBEsol": 4.8, "LAK": 5.0}}, "the_boundary": {"about": "In r²SCAN, for the clean boundary in the periodic bicrystal. A bond joins unlike atoms within 3.1 Å. An atom is disturbed if its neighbours lie, as a root mean square, over a tenth of the shortest bond from their places in either grain.", "lattice_constants_A": [2.864, 2.864, 2.864], "energy_J_m2": 1.327, "excess_volume_A3_per_A2": 0.35, "repeat's_area_A2": 63.0, "the_boundary's_plane_is": "no mirror or glide plane", "disturbed_atoms_per_nm2": 44.4, "net_bonds_missing_per_nm2": 22.2, "shortest_distances_A": {"bicrystal": {"Al–Al": 2.67, "Al–Ni": 2.26, "Ni–Ni": 2.34}, "bulk": {"Al–Al": 2.86, "Al–Ni": 2.48, "Ni–Ni": 2.86}}}, "its_electrons": {"method": "r²SCAN", "percent_reflected_at_0.15_eV_below_the_Fermi_level_at_it_and_0.15_eV_above": [41, 41, 42], "least_and_most_Bader_charge_e": {"between_the_crystals": {"Al": [1.5, 1.99], "Ni": [-2.16, -1.2]}, "in_the_lower_crystal": {"Al": 1.94, "Ni": -1.94}}}, "structure": {"repeat_in_the_plane_A": [[7.0148, 0.0, 0.0], [1.1691, 8.9802, 0.0]], "lower_crystal": {"fills_the_heights_below_A": 3.377, "vectors_A": [[7.0148, 0.0, 0.0], [1.1691, 8.9802, 0.0], [-1.1691, -2.5875, 0.3728]], "atoms_A": [["Ni", 6.345, 4.108, 6.266], ["Al", 6.345, 5.935, 7.944]]}, "atoms_between_A": [["Al", 1.665, 1.062, 3.473], ["Ni", 5.179, 4.259, 3.655], ["Al", 1.668, 7.459, 3.849], ["Ni", 4.0, 1.671, 4.015], ["Al", 7.515, 4.874, 4.218], ["Ni", 4.007, 8.068, 4.4], ["Al", 6.342, 2.278, 4.592], ["Ni", 2.84, 5.477, 4.779], ["Al", 6.353, 8.677, 4.954], ["Ni", 1.661, 2.891, 5.143], ["Al", 5.184, 6.087, 5.324], ["Ni", 0.502, 0.311, 5.54], ["Al", 4.008, 3.488, 5.701], ["Ni", 7.527, 6.699, 5.916], ["Al", 2.837, 0.915, 6.08], ["Ni", 6.345, 4.103, 6.265], ["Al", 2.839, 7.305, 6.448], ["Ni", 5.185, 1.509, 6.652], ["Al", 1.671, 4.72, 6.83], ["Ni", 5.195, 7.922, 6.986], ["Al", 0.494, 2.14, 7.215], ["Ni", 4.024, 5.312, 7.356], ["Al", 7.511, 8.515, 7.587], ["Ni", 2.846, 2.739, 7.752], ["Al", 6.353, 5.951, 7.939], ["Ni", 1.647, 0.155, 8.142], ["Al", 5.169, 3.339, 8.329], ["Ni", 1.657, 6.567, 8.524], ["Al", 4.009, 0.754, 8.683], ["Ni", 7.483, 4.004, 8.878], ["Al", 4.039, 7.175, 8.964], ["Ni", 6.34, 1.304, 9.277], ["Al", 2.816, 4.538, 9.417], ["Ni", 6.331, 7.769, 9.685], ["Al", 1.678, 2.004, 9.779], ["Ni", 5.2, 5.246, 9.97], ["Al", 1.656, 8.322, 10.302], ["Ni", 4.002, 2.502, 10.404], ["Al", 7.566, 5.785, 10.647], ["Ni", 4.012, 8.97, 10.661], ["Al", 6.318, 3.201, 10.852], ["Ni", 2.958, 6.437, 10.868], ["Al", 5.189, 0.578, 11.45], ["Ni", 1.544, 3.628, 11.636], ["Ni", 0.502, 1.233, 11.684], ["Al", 5.072, 7.051, 11.78], ["Al", 3.87, 4.397, 11.867], ["Al", 2.914, 1.658, 12.503], ["Ni", 1.848, 5.767, 12.811], ["Ni", 2.998, 8.293, 12.888], ["Ni", 5.281, 2.599, 12.884], ["Al", 6.54, 4.953, 13.111], ["Al", 7.662, 7.737, 13.321], ["Al", 0.539, 1.424, 13.956], ["Ni", 4.295, 4.653, 14.065], ["Ni", 5.397, 7.095, 14.146], ["Al", 1.89, 3.88, 14.22], ["Ni", 5.252, 0.584, 14.3], ["Al", 3.052, 6.581, 14.658], ["Al", 2.96, 0.13, 14.929], ["Ni", 6.507, 3.387, 14.976], ["Ni", 7.711, 5.929, 15.166], ["Al", 4.171, 2.628, 15.266], ["Ni", 1.811, 8.506, 15.489], ["Al", 5.431, 5.38, 15.908], ["Ni", 1.783, 2.134, 15.951], ["Al", 6.53, 7.927, 16.12], ["Ni", 3.046, 4.693, 16.327], ["Al", 6.46, 1.475, 16.482], ["Ni", 4.194, 7.334, 16.703], ["Al", 0.69, 4.122, 16.904], ["Ni", 4.116, 0.904, 17.015], ["Al", 1.863, 6.701, 17.227], ["Ni", 5.33, 3.46, 17.433], ["Al", 1.812, 0.298, 17.598], ["Ni", 6.581, 6.131, 17.855], ["Al", 2.997, 2.875, 17.986], ["Ni", 7.687, 8.663, 18.18], ["Al", 4.201, 5.484, 18.378], ["Ni", 0.649, 2.257, 18.538], ["Al", 5.352, 8.08, 18.743], ["Ni", 1.866, 4.883, 18.906], ["Al", 5.33, 1.655, 19.101], ["Ni", 3.023, 7.463, 19.288], ["Al", 6.523, 4.26, 19.48], ["Ni", 2.995, 1.058, 19.668], ["Al", 7.706, 6.857, 19.88], ["Ni", 4.182, 3.649, 20.016], ["Al", 0.665, 0.452, 20.229], ["Ni", 5.354, 6.247, 20.426], ["Al", 1.837, 3.045, 20.59], ["Ni", 6.508, 8.832, 20.807], ["Al", 3.013, 5.63, 20.973], ["Ni", 6.513, 2.433, 21.149], ["Al", 4.174, 8.22, 21.346], ["Ni", 0.671, 5.021, 21.54], ["Al", 4.175, 1.834, 21.714], ["Ni", 1.841, 7.613, 21.921]], "upper_crystal": {"fills_the_heights_above_A": 21.997, "vectors_A": [[-7.0148, 0.0, 0.0], [-1.1691, -8.9802, 0.0], [1.1691, 2.5875, 0.3728]], "atoms_A": [["Ni", 1.839, 4.872, 18.921], ["Al", 1.839, 3.046, 20.599]]}}, "run_times": ["r²SCAN relaxation between two leads, in our DFT code (174 atoms): 15 s on one H200.", "r²SCAN transmission in our DFT code (258 atoms): 2,531 s on one H200.", "PBEsol transmission in our DFT code (258 atoms): 1,133 s on one H200.", "LAK transmission in our DFT code (258 atoms): 2,997 s on one H200."]}